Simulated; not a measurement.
{"formula": "BiSbTe3", "space_group": "P2/m", "property": "Seebeck coefficient against doping and temperature", "of": {"carriers": "electrons"}, "method": {"name": "Boltzmann equation at a constant relaxation time, on HSE06's bands with spin–orbit coupling, as our own script fitted them to its levels and r²SCAN's", "program": "The DFT code and BoltzTraP2 26.3.1", "known_error": "In our tests on five undoped semimetals at 300 K, it had the wrong sign in two, and missed the measured coefficients by 8 to 79 μV/K, while it gave another, Fe₂VAl, a false gap of about 1 eV. In later tests with the DFT code on ScAs and WSi₂, whose bands overlap by over 1 eV, it had the right signs, and missed their small coefficients by up to 7 μV/K. In our tests on 16 doped crystals with gaps under 1 eV in r²SCAN, it missed 66 measured coefficients by 20 μV/K in the median, and nine in ten by under 70. Our checks add no k-points between the lines that a note describes, so a value can occasionally be off by several times what they show, above all where many bands cross near an edge, as in a supercell."}, "notes": ["Each mass is that of one parabolic band with as many electrons and the same conductivity or Seebeck coefficient. Those are of the electrons alone, and count the undoped crystal's own among them.", "The values without an axis are for grains of all orientations side by side. In so low a symmetry the axes are the conductivity's principal ones, which are found anew at each doping and temperature.", "While one sign of carrier conducts, the coefficient depends on how the relaxation time changes with energy, and not on its length. The second set of values has scattering in proportion to the density of states, which in doped crystals missed measurements by more, nearly always falling short, and sometimes had the wrong sign.", "Doping only moves the Fermi level in the static crystal's bands, which is crude at 10²¹ per cm³. Phonon drag and polarons are left out, and whether the crystal can be so doped or so heated isn't calculated.", "The remaining notes are on the crystal's structure and ground state.", "The ground state's two gaps alone don't show whether spin–orbit coupling has inverted the bands.", "Without spin–orbit coupling, the gap in r²SCAN+rVV10 of a compound of Pb, Bi or Po can be far wider than the real one, as it is in PbTe and Bi₂Te₃.", "With spin–orbit coupling a gap in r²SCAN+rVV10 is usually too narrow, unless the bands are inverted, so it needn't be nearer the real one than the gap without."], "caution": "Some of these results are doubtful; see the notes after them.", "values": {"net_doping_per_cm3": [1e+18, 1e+19, 1e+20, 1e+21], "seebeck_coefficient_microvolt_per_K": {"300 K": [-113, -180, -45, null], "600 K": [27, -69, -83, null], "900 K": [24, -5, -100, null]}, "seebeck_coefficient_with_scattering_by_density_of_states_microvolt_per_K": {"300 K": [-182, -125, -31, null], "600 K": [-111, -133, -56, null], "900 K": [-101, -105, -71, null]}, "seebeck_coefficient_by_axis_microvolt_per_K": {"best conducting": {"300 K": [-137, -181, -43, null], "600 K": [-1, -88, -81, null], "900 K": [-1, -28, -99, null]}, "second": {"300 K": [-139, -185, -44, null], "600 K": [1, -89, -83, null], "900 K": [2, -26, -101, null]}, "third": {"300 K": [133, -132, -68, null], "600 K": [240, 149, -107, null], "900 K": [207, 182, -93, null]}}, "conductivity_over_relaxation_time_1e18_per_ohm_m_s": {"300 K": [0.33, 1.6, 13, null], "600 K": [2.5, 2.8, 12, null], "900 K": [6.1, 6.1, 11, null]}, "conductivity_over_relaxation_time_by_axis_1e18_per_ohm_m_s": {"best conducting": {"300 K": [0.48, 2.5, 19, null], "600 K": [3.5, 4.0, 17, null], "900 K": [8.2, 8.5, 16, null]}, "second": {"300 K": [0.42, 2.2, 18, null], "600 K": [3.2, 3.7, 16, null], "900 K": [7.8, 8.0, 16, null]}, "third": {"300 K": [0.092, 0.25, 1.8, null], "600 K": [0.85, 0.69, 1.8, null], "900 K": [2.1, 1.9, 2.1, null]}}, "undoped_seebeck_coefficient_microvolt_per_K": {"300 K": 78, "600 K": 40, "900 K": 28}, "undoped_seebeck_coefficient_with_scattering_by_density_of_states_microvolt_per_K": {"300 K": -104, "600 K": -107, "900 K": -100}, "undoped_seebeck_coefficient_by_axis_microvolt_per_K": {"best conducting": {"300 K": 45, "600 K": 11, "900 K": 2}, "second": {"300 K": 46, "600 K": 13, "900 K": 5}, "third": {"300 K": 297, "600 K": 247, "900 K": 210}}, "undoped_conductivity_over_relaxation_time_1e18_per_ohm_m_s": {"300 K": 0.3, "600 K": 2.5, "900 K": 6.1}, "undoped_conductivity_over_relaxation_time_by_axis_1e18_per_ohm_m_s": {"best conducting": {"300 K": 0.41, "600 K": 3.5, "900 K": 8.2}, "second": {"300 K": 0.36, "600 K": 3.2, "900 K": 7.8}, "third": {"300 K": 0.11, "600 K": 0.88, "900 K": 2.1}}, "undoped_carriers_of_each_sign_per_cm3": {"300 K": 7.9e+17, "600 K": 9.2e+18, "900 K": 2.8e+19}, "fermi_level_above_the_conduction_band_bottom_eV": {"300 K": [-0.03, 0.03, 0.18, null], "600 K": [-0.02, 0.01, 0.17, null], "900 K": [0.01, 0.02, 0.16, null]}, "conductivity_mass_in_electron_masses": {"300 K": [0.16, 0.17, 0.22, null], "600 K": [0.2, 0.2, 0.24, null], "900 K": [0.23, 0.23, 0.27, null]}, "seebeck_mass_in_electron_masses": {"300 K": [0.37, 0.39, 0.32, null], "600 K": [0.37, 0.37, 0.32, null], "900 K": [0.35, 0.35, 0.34, null]}, "highest_power_factor_over_relaxation_time_1e10_W_per_m_K2_s": {"300 K": 5.8, "600 K": 11, "900 K": 26}, "doping_at_that_power_factor_per_cm3": {"300 K": 2e+19, "600 K": 6e+20, "900 K": 7e+20}, "seebeck_coefficient_at_that_power_factor_microvolt_per_K": {"300 K": -139, "600 K": -56, "900 K": -81}, "with_a_coefficient_of_at_least_100_microvolt_per_K": {"highest_power_factor_over_relaxation_time_1e10_W_per_m_K2_s": {"600 K": 9.7, "900 K": 11}, "doping_at_that_power_factor_per_cm3": {"600 K": 6e+19, "900 K": 9e+19}, "seebeck_coefficient_at_that_power_factor_microvolt_per_K": {"600 K": -114, "900 K": -100}}, "gap_of_these_bands_eV": 0.12}, "structure": {"cell": {"a": 7.521, "b": 4.338, "c": 10.715, "beta": 103.49}, "sites": [["Bi", "2m", 0.3964, 0, 0.1946], ["Sb", "2n", 0.1015, 0.5, 0.8087], ["Te", "1a", 0, 0, 0], ["Te", "1e", 0.5, 0.5, 0], ["Te", "2m", 0.207, 0, 0.6467], ["Te", "2n", 0.2762, 0.5, 0.3593]], "relaxed_in": "r²SCAN+rVV10", "starting_structure": "an ordered model of a disordered alloy, made by putting other elements into a structure from the Materials Project or the Crystallography Open Database and relaxing it with the learned potential PET-OMat"}, "ground_state": {"method": "r²SCAN+rVV10", "program": "dft", "energy_above_hull_meV_per_atom": 0, "magnetic_order": "none"}, "notes_on_the_results": {"notes": ["The bands are r²SCAN's, corrected by a fit to HSE06's own levels at 36 k-points. Near the edges the fit misses a point that is left out of it by about 4 meV, on average.", "The bands have a gap of 0.12 eV, against a gap of 0.10 eV in r²SCAN with spin–orbit coupling. A narrow gap or an overlap can change much with the method, and these results with it. HSE06 was made self-consistent on a thin k-mesh, which can widen a narrow gap by about 0.05 eV.", "Within 0.3 eV of their bottom, the conduction bands have minima at a point near k = (0, 0, 0.22) (2 valleys). Here k is in the reciprocal axes of the conventional cell. Valleys with a barrier of under 15 meV between them count as one. Where two bands cross, the interpolation can make the crossing look like a valley.", "The sums count the calculated bands' states within 1.2 eV of the band edges, with BoltzTraP2's limit on the Fermi function's argument (fd._FD_XMAX) set to 60. For the second set, our script finds the mean squared velocity at each energy in bins of 0.005 meV, on up to eight randomly shifted k-meshes.", "BoltzTraP2 interpolated the bands from 2,556 k-points that symmetry leaves distinct, and misses further points near the edges by about 1 meV. The crystal's lattice planes lie up to 10.4 Å apart, so each k-point near a band edge was put on a line of 12 across the zone, at right angles to those planes. As a check, the sums were repeated with lines of half as many, and with a Fourier series that is smoother from one line to the next, and on a coarser mesh of the interpolated bands, each time with other random shifts. That changes the given tables of Seebeck coefficients and conductivities by 2% or less, with a coefficient's size taken as at least 86 μV/K and at most 500.", "The undoped crystal's own electrons and holes change the coefficient by 10 μV/K or more up to 10¹⁸ per cm³ at 300 K, up to 10¹⁹ at 600 K and up to 10²⁰ at 900 K, and the second set's often at heavier doping and lower temperature too. Those values, of which some even have their sign reversed, hang on the gap, and on giving electrons and holes the same relaxation time.", "The undoped values hang on the gap, and the coefficient above all on the assumption that electrons and holes have the same relaxation time. At 300, 600 and 900 K the two sets disagree even in its sign, so the bands alone don't settle it.", "A null Seebeck coefficient at one doping is where the Fermi level would lie over 0.5 eV beyond the gap, which wasn't calculated.", "The highest power factor is sought among the dopings of 10¹⁷ to 10²¹ per cm³ that give the coefficient the carriers' own sign, and leave the Fermi level within 0.5 eV of the gap. At 600 and 900 K it is still rising at one of those limits. At 600 and 900 K its coefficient is under 100 μV/K in size, so the carriers' own conduction of heat would leave a poor thermoelectric."]}, "run_times": {"this_property": ["r²SCAN single point, 2 runs (10 atoms): 9 s (30 k-points) and 19 s (120 k-points) on 4 vCPUs (AMD EPYC).", "r²SCAN single point with band energies (10 atoms, 72 k-points, bands at 124 k-points): 15 s on 16 vCPUs (AMD EPYC).", "r²SCAN single point with band energies, 2 runs (10 atoms, 72 k-points): 15 s (bands at 11 k-points) and 20 s (bands at 33 k-points) on 4 vCPUs (AMD EPYC).", "r²SCAN+SOC single point with band energies, 32 runs (10 atoms, 60 k-points): from 16 s (bands at 13 k-points) to 2.5 min (bands at 94 k-points) on 16 vCPUs, summing to 33 min.", "Gaussian-process model of a hybrid's correction to the bands, 3 runs: 2 s each on 4 vCPUs (AMD EPYC), summing to 6 s.", "HSE06+SOC single point with band energies, 2 runs (10 atoms, 12 k-points, light settings): 2.1 min (bands at 12 k-points) and 2.1 min (bands at 18 k-points) on 32 vCPUs (AMD EPYC).", "BoltzTraP2, band interpolation and Boltzmann transport, 2 runs (10 atoms, 9 bands, 2,556 irreducible k-points): 92 s to 2.4 min each on 16 vCPUs (AMD EPYC).", "BoltzTraP2, band interpolation and Boltzmann transport, 2 runs (10 atoms, 9 bands): 57 s (2,556 irreducible k-points) and 1.7 min (2,223 irreducible k-points) on 4 vCPUs (AMD EPYC).", "BoltzTraP2, band interpolation and search for valleys (10 atoms, 9 bands, 689 irreducible k-points): 21 s on 4 vCPUs (AMD EPYC).", "Together these used 13 vCPU-hours."]}}